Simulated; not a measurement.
{"formula": "BaSiO3", "space_group": "C2/c", "property": "lattice thermal conductivity", "of": {"temperature_K": 600}, "method": {"name": "the phonons' Boltzmann equation with three-phonon, four-phonon and isotope scattering, and wave-like tunnelling between branches, on forces from r²SCAN", "program": "The DFT code, phono3py 4.13 and FourPhonon 1.3, with our own scripts for the force constants", "known_error": "In our test of r²SCAN near 300 K on 7 crystals with such strongly damped phonons, it was typically a factor of 1.4 from the measured value, and mostly too low."}, "notes": ["The crystal is taken as perfectly ordered, and any mixing of its elements on one kind of site, as in a solid solution, would usually lower the conductivity, and greatly if their masses differ widely.", "The conductivity is a mean over directions, for the perfect lattice as it is at 0 K, whether or not that survives to this temperature.", "The force constants were fitted to the forces in 70 randomly displaced supercells, with Born charges found by perturbation theory with r²SCAN.", "The strongest bonds set the cubic forces' share, which says little of a loosely held atom.", "The carriers' medians are weighted by the heat that each mode carries, and that of the free path needn't be the product of the other two. These medians follow whichever modes still carry the heat, so more scattering can raise them.", "Branches are counted from the lowest at each wavevector.", "The phonons' mesh has 90 wavevectors, and a listed mode's share of the heat is that of all its equivalent wavevectors together. The modes nearest Γ also stand for the longer waves that the mesh misses, so their shares, and those of the lowest frequencies, depend on the mesh.", "Tunnelling between branches is in the conductivity, and is left out of the shares of the heat and of the medians.", "An element's sites are numbered in the order in which the structure lists them.", "Wavevectors q are in the reciprocal axes of the conventional cell.", "The remaining notes are on the crystal's structure and ground state.", "The gap in r²SCAN is typically 20 to 30% too narrow, by our tests."], "caution": "Some of these results are doubtful; see the notes after them.", "structure": {"cell": {"a": 7.499, "b": 13.004, "c": 21.064, "beta": 90.51}, "sites": [["Ba", "4a", 0, 0, 0], ["Ba", "4e", 0, 0.0074, 0.25], ["Ba", "4e", 0, 0.3308, 0.25], ["Ba", "4e", 0, 0.6567, 0.25], ["Ba", "8f", 0.0136, 0.3371, 0.5004], ["Si", "8f", 0.0734, 0.1682, 0.6267], ["Si", "8f", 0.2139, 0.2122, 0.1233], ["Si", "8f", 0.2143, 0.4511, 0.125], ["O", "8f", 0.0646, 0.0666, 0.874], ["O", "8f", 0.0646, 0.2697, 0.8749], ["O", "8f", 0.1304, 0.3319, 0.124], ["O", "8f", 0.1618, 0.1607, 0.1896], ["O", "8f", 0.1631, 0.1619, 0.0565], ["O", "8f", 0.1621, 0.4981, 0.6912], ["O", "8f", 0.1639, 0.4967, 0.5586], ["O", "8f", 0.1761, 0.1673, 0.5605], ["O", "8f", 0.175, 0.1689, 0.6936]], "relaxed_in": "r²SCAN", "starting_structure": "a calculated one from the Alexandria database"}, "values": {"conductivity_W_per_m_K": 1.4, "conductivity_by_axis_W_per_m_K": {"a": 1.4, "b": 1.3, "c": 1.6}, "principal_conductivities_W_per_m_K": [1.3, 1.4, 1.6], "isotopically_pure_conductivity_W_per_m_K": 1.4, "conductivity_in_100_nm_grains_W_per_m_K": 1.2, "conductivity_by_axis_within_one_100_nm_grain_W_per_m_K": {"a": 1.1, "b": 1.1, "c": 1.3}, "frequency_below_which_heat_is_carried_in_100_nm_grains_cm-1": {"50%": 49, "90%": 192}, "percent_of_heat_by_the_lowest_three_branches_in_100_nm_grains": 53, "lattice_thermal_diffusivity_mm2_per_s": 0.67, "isochoric_heat_capacity_MJ_per_m3_K": 2.15, "heat_carriers": {"median_free_path_nm": 21, "median_speed_km_per_s": 2.5, "median_lifetime_ps": 8.1, "percent_of_heat_capacity_that_carries_half_the_heat": 0.49}, "frequency_below_which_heat_is_carried_cm-1": {"50%": 42, "90%": 118}, "percent_of_heat_by_frequency_cm-1": {"0 to 50": 59, "50 to 100": 29, "100 to 150": 3, "150 to 200": 1, "200 to 250": 1, "250 to 300": 0, "300 to 350": 1, "350 to 400": 0, "400 to 450": 1, "over 450": 4}, "percent_of_heat_by_branch": {"1": 24, "2": 17, "3": 20, "4": 4, "5": 8, "6": 2, "7 to 180": 25}, "modes_that_carry_the_most_heat": [{"branch": 3, "at": "q = (0, 0, 1/3)", "equivalent_wavevectors": 2, "frequency_cm-1": 30, "speed_km_per_s": 5.5, "lifetime_ps": 20, "percent_of_heat": 5.7}, {"branch": 3, "at": "q = (0, 1/3, 0)", "equivalent_wavevectors": 2, "frequency_cm-1": 41, "speed_km_per_s": 4.5, "lifetime_ps": 10, "percent_of_heat": 3.8}, {"branch": 3, "at": "q = (1/5, 0, 0)", "equivalent_wavevectors": 2, "frequency_cm-1": 42, "speed_km_per_s": 4.5, "lifetime_ps": 9.9, "percent_of_heat": 3.8}, {"branch": 1, "at": "q = (0, 1/3, 1/3)", "equivalent_wavevectors": 4, "frequency_cm-1": 26, "speed_km_per_s": 2.5, "lifetime_ps": 18, "percent_of_heat": 3.3}, {"branch": 1, "at": "q = (1/5, 0, 0)", "equivalent_wavevectors": 2, "frequency_cm-1": 22, "speed_km_per_s": 2.4, "lifetime_ps": 26, "percent_of_heat": 3.0}, {"branch": 5, "at": "q = (0, 1/3, 1/3)", "equivalent_wavevectors": 4, "frequency_cm-1": 52, "speed_km_per_s": 4.7, "lifetime_ps": 4.5, "percent_of_heat": 2.8}, {"branch": 1, "at": "q = (0, 1/3, 0)", "equivalent_wavevectors": 2, "frequency_cm-1": 22, "speed_km_per_s": 2.5, "lifetime_ps": 24, "percent_of_heat": 2.6}, {"branch": 2, "at": "q = (0, 1/3, 1/3)", "equivalent_wavevectors": 4, "frequency_cm-1": 28, "speed_km_per_s": 2.6, "lifetime_ps": 12, "percent_of_heat": 2.4}], "heat_capacity_weighted_anharmonic_linewidth_percent_of_frequency": 4.5, "cubic_forces_at_classical_thermal_displacements_percent_of_harmonic": 20, "four_phonon_percent_of_heat_carrying_phonons_scattering": 11, "tunnelling_percent_of_conductivity": 24}, "ground_state": {"method": "r²SCAN", "program": "dft", "energy_above_hull_meV_per_atom": 0, "magnetic_order": "none"}, "notes_on_the_results": {"notes": ["The direction of the lowest principal value lies along b.", "The conductivity would be 10% higher without four-phonon scattering, and unchanged in the relaxation-time approximation.", "Our own correction for the longest sound waves, which phono3py's mesh samples poorly, gives 15% of the conductivity.", "The grains' walls are taken to scatter every phonon. The conductivity in grains includes 0.35 W/(m K) of tunnelling, which was calculated again with the walls' scattering added to the modes' widths. The values by axis within one grain include tunnelling.", "Tunnelling isn't calculated again for the mean values without four-phonon scattering and with one isotope of each element, but is held at 0.35 W/(m K).", "By the fitted force constants, the lowest optical mode at Γ is 45 cm⁻¹, moving the atoms mostly along a, with 76% of its kinetic energy on Ba (26% on Ba4 and 26% on Ba2) and 16% on O; and the lowest mode of the waves that double the cell, at q = (0, 0, 1/2), is 25 cm⁻¹, with 67% of its kinetic energy on Ba (23% on Ba5 and 13% on Ba2), 21% on O and 12% on Si. Under 40 cm⁻¹ the fit can be off by tens of cm⁻¹, and can hide a weak instability. A mode can be low because its atoms are heavy, so these shares needn't show which atom is held most loosely.", "At 600 K its phonons are strongly damped. Heat then also shifts their frequencies, which is left out, and can change the value by a third or more.", "A separate calculation of its harmonic spectrum, by frozen waves, found no imaginary mode at its own wavevectors."]}, "run_times": {"this_property": ["Drawing of randomly displaced supercells: 12 s on 4 vCPUs (Intel Xeon).", "r²SCAN single point, 74 runs: from 13 s (180 atoms, 2 k-points) to 1.8 min (300 atoms, 2 k-points) on 16 vCPUs, summing to 52 min.", "r²SCAN DFPT permittivity and Born charges with their ground state (60 atoms, 9 k-points, further k-points of its own for the field's response): 37 s on 16 vCPUs (AMD EPYC).", "phono3py and FourPhonon, phonon Boltzmann transport with three-phonon scattering and randomly sampled four-phonon processes, after a fit of force constants to given forces (60 atoms, 90 three-phonon q-points): 29 min on 32 vCPUs (AMD EPYC).", "Together these used 30 vCPU-hours."]}}